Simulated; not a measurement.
{"property": "segregation of a dopant, solute or vacancy to a planar fault", "host": "Rh", "host_structure": "fcc", "fault": "intrinsic stacking fault on (1 1 1)", "guest": "Ge on a site of Rh", "series": ["Guests on sites of Rh at the intrinsic stacking fault on (1 1 1) in fcc Rh"], "definition": "A segregation energy is that of the cell with the guest at a site, less that with it at the reference, 12.1 Å from the fault's middle. A negative one means that the fault binds the guest.", "method": "r²SCAN, with plane waves and PAW, in a fixed periodic cell of 132 sites, in which the faults lie 24 Å apart and the guest 9.3 Å from its images. The learned potential PET-MAD, which knows no charge, relaxed 15 starts, with the guest or its neighbours pushed off each site. r²SCAN relaxed every atom, from each ideal site, keeping each start's symmetry. The plane waves faded out smoothly about a cutoff of 450 eV, with Gaussian smearing of 0.2 eV, and energies are taken to zero width. It was relaxed on 4×4×1 k-points, and its energy is on 7×7×2. The DFT code's search for lower electronic states ran on each final structure, on the coarser mesh, and included magnetic ones. PBEsol and RPBE repeated the main sites as single points on r²SCAN's structures, at 360 and 360 eV. The structures were scaled by 0.995 for PBEsol and 1.014 for RPBE, which brings the pure host to that functional's own volume. There is no spin–orbit coupling, and no vibration or temperature. Neighbours are listed out to 3.28 Å, or to 1.22 times the nearest one's distance if that is more.", "known_errors": "No segregation energy has been checked directly. The changes that they imply in an intrinsic fault's energy missed their check against four measured alloys of Cu and Ag, with 5 to 10% of solute: all fell, as measured, but the median error was 75% (8 mJ/m²), and the three of Cu fell too far. Wider or longer cells, or denser k-meshes, moved the energies of ten substitutional solutes in nonmagnetic elemental metals by 0.005 eV (5%) on average, and at most by 0.02. Larger cells weren't tried in compounds. A search with three times the starts and no symmetry changed one of 13 cases drawn at random, none of them an interstitial, by over 0.01 eV. That was Ni in TiN, by 0.06, which can leave its site in several directions. A metal's expansion is an estimate, corrected by the finer mesh's stress and a guessed stiffness, and can differ by 0.05 Å from its relaxed structure's.", "segregation_energy_on_the_site_nearest_the_fault's_middle_eV": {"r2SCAN": -0.114, "PBEsol": -0.116, "RPBE": -0.101}, "agreement": "The methods agree on the sign. They span 0.015, or 14% of their mean size.", "sites": [{"height_ang": -1.11, "segregation_energy_eV": {"r2SCAN": -0.114, "PBEsol": -0.116, "RPBE": -0.101}, "r2SCAN": {"without_the_guest": {"stacking": "hexagonal", "neighbours_ang": "9 Rh at 2.687, 3 Rh at 2.702", "bader_charge_e": -0.01}, "neighbours_ang": "3 Rh at 2.677, 6 Rh at 2.682, 3 Rh at 2.688", "move_off_the_site_ang": 0.02, "bader_charge_e": 0.46, "segregation_on_the_coarser_mesh_eV": -0.17}}, {"height_ang": -3.3, "segregation_energy_eV": {"r2SCAN": -0.055, "PBEsol": -0.044, "RPBE": -0.041}, "r2SCAN": {"without_the_guest": {"stacking": "cubic", "neighbours_ang": "6 Rh at 2.684, 6 Rh at 2.688", "bader_charge_e": 0.01}, "neighbours_ang": "9 Rh at 2.677, 3 Rh at 2.685", "move_off_the_site_ang": 0.0, "bader_charge_e": 0.48, "segregation_on_the_coarser_mesh_eV": -0.076}}, {"height_ang": -5.49, "segregation_energy_eV": {"r2SCAN": 0.016}, "r2SCAN": {"without_the_guest": {"stacking": "cubic", "neighbours_ang": "3 Rh at 2.683, 9 Rh at 2.688", "bader_charge_e": 0.0}, "neighbours_ang": "9 Rh at 2.681, 3 Rh at 2.686", "move_off_the_site_ang": 0.0, "bader_charge_e": 0.46, "segregation_on_the_coarser_mesh_eV": 0.02}}, {"height_ang": -9.88, "segregation_energy_eV": {"r2SCAN": -0.011}, "r2SCAN": {"without_the_guest": {"stacking": "cubic", "neighbours_ang": "12 Rh at 2.688", "bader_charge_e": 0.0}, "neighbours_ang": "6 Rh at 2.679, 6 Rh at 2.686", "move_off_the_site_ang": 0.0, "bader_charge_e": 0.46, "segregation_on_the_coarser_mesh_eV": -0.01}}, {"height_ang": 12.07, "role": "the reference", "stands_at_eV": 0.0, "r2SCAN": {"without_the_guest": {"stacking": "cubic", "neighbours_ang": "12 Rh at 2.688", "bader_charge_e": 0.0}, "neighbours_ang": "6 Rh at 2.680, 6 Rh at 2.686", "move_off_the_site_ang": 0.0, "bader_charge_e": 0.46}}], "change_in_the_fault's_energy_for_each_percent_of_those_sites_mJ_per_m2": {"about": "It's an estimate for dilute guests spread at random, with no segregation. One part sums the energies on the 6 atomic planes of Rh nearest the fault, and is uncertain by about 1.7, from the reference alone. The other is from the fault's own stress, as each per cent changes the lattice by +0.008%, taken as alike along all axes.", "r2SCAN": -8.0, "its_parts": {"from_the_sites": -7.8, "from_the_lattice": -0.1}}, "relaxation_volume_at_the_reference_from_the_cell's_pressure_r2SCAN_ang3": 0.3, "clean_fault_r2SCAN": {"energy_mJ_per_m2": 248, "expansion_along_the_normal_ang": 0.0, "volume_for_each_site_ang3": 13.73}, "perfect_crystal_r2SCAN": {"space_group": "Fm-3m (225)", "unstrained_cell_to_which_the_indices_refer": {"a_ang": 3.801, "b_ang": 3.801, "c_ang": 3.801, "alpha": 90.0, "beta": 90.0, "gamma": 90.0}, "bulk_modulus_at_fixed_shape_and_sites_GPa": 281}, "structures_r2SCAN": {"about": "The atoms are those nearest the guest, in Å from it, with z along the fault's normal.", "cell_ang": [[8.063, -4.655, 0.0], [0.0, 9.311, 0.0], [0.0, 0.0, 24.144]], "at_a_height_of_-1.11_ang": ["Ge 0.000 0.000 0.000", "Rh 1.346 0.777 2.180", "Rh 0.000 -1.554 2.180", "Rh -1.346 0.777 2.180", "Rh 1.332 2.327 -0.016", "Rh 2.682 -0.010 -0.016", "Rh -1.349 -2.317 -0.016", "Rh 1.349 -2.317 -0.016", "Rh -2.682 -0.010 -0.016", "Rh -1.332 2.327 -0.016", "Rh 1.340 0.773 -2.199", "Rh 0.000 -1.547 -2.199", "Rh -1.340 0.773 -2.199", "Rh -2.690 -1.553 -2.209", "Rh 2.690 -1.553 -2.209", "Rh 0.000 3.106 -2.209", "Rh -2.695 -1.556 2.202", "Rh 2.695 -1.556 2.202", "Rh 0.000 3.112 2.202", "Rh 0.000 0.000 4.375", "Rh 4.028 2.326 -0.012", "Rh 0.000 -4.651 -0.012", "Rh -4.028 2.326 -0.012", "Rh 2.687 3.101 2.196", "Rh 4.029 0.776 2.196", "Rh -1.342 -3.877 2.196", "Rh 1.342 -3.877 2.196", "Rh -4.029 0.776 2.196", "Rh -2.687 3.101 2.196", "Rh 2.689 3.101 -2.203"], "at_the_reference": ["Ge 0.000 0.000 0.000", "Rh 1.340 2.321 0.000", "Rh 2.680 0.000 0.000", "Rh -1.340 -2.321 0.000", "Rh 1.340 -2.321 0.000", "Rh -2.680 0.000 0.000", "Rh -1.340 2.321 0.000", "Rh 1.340 0.774 -2.196", "Rh -1.340 -0.774 2.196", "Rh 1.340 -0.774 2.196", "Rh 0.000 -1.548 -2.196", "Rh 0.000 1.548 2.196", "Rh -1.340 0.774 -2.196", "Rh 2.689 1.552 2.195", "Rh -2.689 -1.552 -2.195", "Rh 0.000 -3.105 2.195", "Rh 2.689 -1.552 -2.195", "Rh -2.689 1.552 2.195", "Rh 0.000 3.105 -2.195", "Rh 4.032 2.328 0.000", "Rh 0.000 4.655 0.000", "Rh 4.032 -2.328 0.000", "Rh 2.692 -3.102 2.193", "Rh 1.340 -3.883 -2.193", "Rh -1.340 3.883 2.193", "Rh -2.692 3.102 -2.193", "Rh 1.342 0.775 4.391", "Rh -1.342 -0.775 -4.391", "Rh 0.000 -1.550 4.391", "Rh 1.342 -0.775 -4.391"]}, "run_times": ["r²SCAN relaxation of the perfect crystal, in the DFT code (1 atoms): 13 s on 8 vCPUs (AMD EPYC).", "r²SCAN relaxation of a fault, with single points of it and of the perfect crystal, in the DFT code (11 atoms): 267 s on 16 vCPUs (AMD EPYC).", "a search of a guest's sites and forms on the learned potential PET-MAD (132 atoms): 88 s on 16 vCPUs (AMD EPYC).", "r²SCAN runs of the wide cell without a guest, in the DFT code, 2 runs (132 atoms): 109 to 260 s each on 16 vCPUs (AMD EPYC).", "r²SCAN relaxation and single point of a guest at one site, in the DFT code, 5 runs (132 atoms): 1,148 to 2,299 s each on 16 vCPUs (AMD EPYC, Intel Xeon).", "PBEsol search for the perfect crystal's volume, in the DFT code (1 atoms): 7 s on 8 vCPUs (AMD EPYC).", "PBEsol single points on r²SCAN's structures, in the DFT code, 3 runs (132 atoms): 414 to 911 s each on 16 vCPUs (AMD EPYC, Intel Xeon).", "RPBE search for the perfect crystal's volume, in the DFT code (1 atoms): 8 s on 8 vCPUs (AMD EPYC).", "RPBE single points on r²SCAN's structures, in the DFT code, 3 runs (132 atoms): 452 to 965 s each on 16 vCPUs (AMD EPYC)."]}